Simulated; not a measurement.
{"formula": "EuO", "space_group": "Fm-3m", "property": "sound speeds, the Debye temperature, and rough estimates of the thermal conductivity", "method": {"name": "Christoffel's equation for sound, starting from the crystal as relaxed in vdW-DF-cx", "program": "VASP 6.6.1", "run_in": "vdW-DF-cx", "by_quantity": ["Debye temperature, longitudinal speed of sound, transverse speed of sound: vdW-DF-cx, from the elastic constants"], "in_general": "The elastic constants, from strained cells in the ground state's own method, give the speeds and the Debye temperature. Cahill's model gives the conductivity of a glass, and Slack's formula a rough one for the crystal, with no scattering calculated and the anharmonicity guessed from Poisson's ratio. In our test on 51 measured crystals, with r²SCAN's elastic constants, Slack's was typically off by a factor of 2.6, either way. The ground state's own program gives the stresses. Our own scripts fit the elastic constants to them, and apply the published formulas.", "caveats": ["The ground state's runs didn't search the filling of the open d or f shell, so a state of lower energy, perhaps with a gap, may have been missed."]}, "values": {"longitudinal_sound_speed_of_a_polycrystal_in_km/s": 4.75, "shear_sound_speed_of_a_polycrystal_in_km/s": 2.79, "Debye_mean_of_the_sound_speeds_in_km/s": 3.07, "highest_sound_speed_in_any_direction_in_km/s": 5.15, "lowest_sound_speed_in_any_direction_in_km/s": 2.5, "acoustic_impedance_of_a_polycrystal_in_MRayl": 42.8, "Debye_temperature_from_the_elastic_constants_in_K": 366, "least_lattice_thermal_conductivity_at_300_K_by_Cahill's_model_in_W/(m_K)": 0.84, "lattice_thermal_conductivity_at_300_K_by_Slack's_formula_in_W/(m_K)": null}, "structure": {"cell": {"a": 4.985}, "sites": [["Eu", "4a", 0, 0, 0], ["O", "4b", 0.5, 0.5, 0.5]], "relaxed_in": "vdW-DF-cx", "starting_structure": "a measured one from the Crystallography Open Database"}, "notes_on_the_results": {"notes": ["Sound, from the elastic constants by VASP's vdW-DF-cx: in a polycrystal 4.75 km/s lengthwise and 2.79 in shear, from a bulk modulus of 110 GPa, a shear modulus of 69.9 GPa and a density of 9.01 g/cm³. Its acoustic impedance is 42.8 MRayl.", "The three waves' speeds in km/s are 5.15, 2.50 and 2.50 along a. Over all directions they range from 2.50 to 5.15.", "Debye temperature: 366 K, from a mean speed of 3.07 km/s, which is over the single crystal's directions and weights the slowest waves most.", "Cahill's model gives 0.84 W/(m K) at 300 K for the conductivity that its lattice would have as a glass, which is roughly the least that it could have.", "In vdW-DF-cx it is a metal, whose electrons carry and scatter heat, so Slack's estimate is left out."]}, "run_times": {"this_calculation": ["The learned potential PET-OMat, finite-difference Hessian to precondition DFT's relaxation, 3 runs (2 atoms): 1 s each on 4 vCPUs (AMD EPYC), summing to 3 s.", "VASP, vdW-DF-cx relaxation in a fixed cell for the elastic constants, 3 runs (2 atoms, 23×23×23 k-mesh, spin-polarised, 1 step): 62 s to 8.4 min each on 16 vCPUs (AMD EPYC), summing to 15 min.", "Together these used 4.0 vCPU-hours."]}}